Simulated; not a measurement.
{"formula": "Sc4AuC2P", "space_group": "P-6m2", "property": "optical response and colour of a metal", "method": {"name": "r²SCAN", "program": "dft", "known_error": "In our tests on 21 metals, its reflectance near 633 nm missed the measured one by 4 percentage points in the median, but by 19 to 28 in copper, TiN and AuAl₂, and in an earlier test by 38 in VN."}, "notes": ["The spectrum is that of independent particles, without local fields or spin–orbit coupling. The free electrons' damping isn't calculated, but taken as 0.1 eV. The transitions between bands are smeared by 0.1 eV, and their lifetimes, which would smooth peaks and dips, are left out.", "A reflectance is a flat surface's at normal incidence, and the colour is that of its mirror reflection in daylight. They and ε are means over polarisations. The film is free-standing and has that mean ε, and the sunlight is AM1.5G. The sphere is far smaller than the wavelength, and a value for a range is a mean over photon energy.", "The lowest plasmon is taken as the first energy at which ε₁ rises through zero with an ε₂ under 2, or under 5 if that zero is sharp. The strongest peak of energy loss can lie far higher. Over 8 eV ε₁ often grazes zero, so the plasmon can be many eV wide, and another zero could have counted. Its energy hasn't been tested against measurement."], "values": {"unscreened_plasma_energy_of_free_electrons_eV": 2.68, "least_unscreened_plasma_energy_over_polarisations_eV": 0.49, "polarisation_of_plasmon_and_onset": "across c", "lowest_plasmon_eV": 12.55, "interband_onset_eV": null, "reflectance_percent": {"450 nm": 54, "550 nm": 54, "633 nm": 51, "650 nm": 50}, "permittivity_at_633_nm": {"ε1": 15, "ε2": 23}, "interband_ε2": {"0.5 eV": 22, "0.75 eV": 17, "1 eV": 15, "1.25 eV": 7.7, "1.5 eV": 5.9, "2 eV": 23, "3 eV": 11, "5 eV": 7.7}, "colour_CIELAB": {"L*": 78, "a*": -5, "b*": 0, "C*": 5}, "sunlight_absorbed_by_an_opaque_piece_percent": 51, "daylight_through_a_10_nm_film_percent": 18, "width_of_hyperbolic_range_eV": 0.04, "absorption_of_a_small_sphere_in_water_um2_per_um3": {"400 to 700 nm": 15, "700 to 1350 nm": 5.3}, "mean_interband_ε2_from_800_to_2500_nm": 13}, "structure": {"cell": {"a": 3.449, "c": 12.679}, "sites": [["Sc", "2g", 0, 0, 0.3627], ["Sc", "2h", "1/3", "2/3", 0.1705], ["Au", "1a", 0, 0, 0], ["C", "2i", "2/3", "1/3", 0.2547], ["P", "1d", "1/3", "2/3", 0.5]], "relaxed_in": "r²SCAN", "starting_structure": "a calculated one from the Open Quantum Materials Database"}, "ground_state": {"method": "r²SCAN", "program": "dft", "energy_above_hull_meV_per_atom": 82, "magnetic_order": "none"}, "notes_on_the_results": {"notes": ["The free electrons' plasma energy is 2.68 eV (3.3 across c and 0.5 along c). The plasmon is given for light polarised across c, where the crystal conducts best. That polarisation's ε₁ first rises through zero at 1.33 eV, but with an ε₂ of 6.4 that is too damped to count as a plasmon. The lowest zero that is sharp, or has little loss, is the plasmon at 12.55 eV.", "Up to 8 eV, the mean ε₂ of the transitions between bands has local peaks of 23 at 0.6 eV, 26 at 2.3 eV and 8.3 at 5.6 eV. For light polarised across c, the ε₂ of the transitions between bands is already over 1 at 0.3 eV, the lowest energy that is looked at, so no onset is given. A clear window, in which it stays under 1 just above the plasmon, is looked for only where the plasmon lies under 5 eV.", "At 633 nm, depending on the polarisation, it reflects 48% across c and 56% along c, a contrast of 8 points.", "Between 0.5 and 5 eV, a small sphere of it in water absorbs with its most prominent peak at 1.31 eV, where its cross-section for each volume is 12 μm² per μm³ and ε is −0.86 + 7.0i for the polarisation that absorbs most. By 5 eV that cross-section has risen further, to 45. The sphere's plasmon needs ε₁ near −3.5 and a small ε₂.", "From 0.3 eV, the lowest energy that is looked at, to 1.33 eV, ε₁ is negative for one polarisation and positive for another, and that is the widest of several such stretches. But to count as hyperbolic it has to be larger in size than ε₂ in both, and no such range is 0.05 eV wide. Within that stretch it comes nearest at 0.30 eV, where ε is −68 + 52i across c and 16 + 5.3i along c."]}, "run_times": {"this_property": ["r²SCAN single point with independent-particle optics (8 atoms, 676 k-points, 100 bands, k·p interpolation between the k-points): 2.9 min on 4 vCPUs (Intel Xeon)."]}}